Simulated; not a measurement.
{"formula": "ZnNiFe4O8", "space_group": "R3m", "property": "piezoelectric response", "method": {"name": "r²SCAN+U (U = 2.4 eV on Ni and 2.5 eV on Fe), from the Berry phases and stresses of strained cells, the Born charges and the vibrations at Γ, at 0 K, with those charges from Berry phases, and with the electronic permittivity in HSE06, in its magnetic order", "program": "dft", "known_error": "In our tests of r²SCAN on three crystals like wurtzite, d₃₃ was 2 to 20% from the measured one, and a soft crystal's coefficients, or those whose electrons' and atoms' parts largely cancel, can be much further off; none of those tests was on a magnet."}, "notes": ["Perturbation theory here doesn't take r²SCAN with spin, so the electronic permittivity, on which k² and g rest in part, is HSE06's. In our tests HSE06's electronic permittivity was 5% below the measured one in MnO, and 7 to 25% below PBEsol+U's in four oxides.", "The coefficients are the independent ones of one domain, in Voigt's notation, with x along a and y in the plane of a and b. e is for a held strain, and d for a free crystal. Both change sign in the inverted crystal.", "The remaining notes are on the crystal's structure and ground state.", "In our tests on oxides, the gap in r²SCAN with a U missed measured ones by 0.5 eV on average, and was about as often too wide as too narrow.", "r²SCAN+U can choose the wrong magnetic order, or give one to a crystal that really has none."], "caution": "Some of these results are doubtful; see the notes after them.", "structure": {"cell": {"a": 5.959, "c": 14.468}, "sites": [["Zn", "3a", 0, 0, 0], ["Ni", "3a", 0, 0, 0.3774], ["Fe", "3a", 0, 0, 0.7553], ["Fe", "9b", 0.1647, 0.8353, 0.2118], ["O", "3a", 0, 0, 0.136], ["O", "3a", 0, 0, 0.6224], ["O", "9b", 0.1596, 0.8404, 0.4655], ["O", "9b", 0.1783, 0.8217, 0.9555]], "relaxed_in": "r²SCAN+U (U = 2.4 eV on Ni and 2.5 eV on Fe)", "starting_structure": "a calculated one from the Materials Project"}, "values": {"largest_longitudinal_e_C_per_m2": 0.22, "largest_longitudinal_d_pC_per_N": 1.1, "largest_shear_d_pC_per_N": 1.8, "size_of_hydrostatic_d_pC_per_N": 0.3, "largest_longitudinal_g_mV_m_per_N": 10.8, "largest_thickness_coupling_k2_percent": 0.2, "largest_shear_thickness_coupling_k2_percent": 0.2, "largest_clamped_film_e31f_C_per_m2": 0.21, "largest_harvesting_figure_GPa": 0.32, "e_C_per_m2": {"e15": -0.06, "e22": 0.15, "e31": -0.05, "e33": 0.22}, "d_pC_per_N": {"d15": -0.6, "d22": 0.8, "d31": -0.4, "d33": 1.1}, "elastic_constants_GPa": {"C11": 310, "C12": 141, "C13": 130, "C33": 295, "C44": 63.3, "C14": 15.1}}, "ground_state": {"method": "r²SCAN+U", "program": "dft", "energy_above_hull_meV_per_atom": 8, "magnetic_order": "ferrimagnetic"}, "notes_on_the_results": {"notes": ["The longitudinal e is largest in size along c, at +0.22 C/m². Of that, +0.16 comes from the electrons with the atoms held, and +0.06 from the atoms' shifts, to which the vibration at 169 cm⁻¹ (61% Zn, 22% Ni and 13% O, by kinetic energy) gives +0.22.", "A plate's most nearly longitudinal thickness vibration has a coupling k² of up to 0.2%, with the plate's normal along c. Along it, the static permittivity with the cell held is 11.8, and the stiffness against stretching is 295 GPa. A shear thickness vibration's k² is up to 0.2%, with the normal along (x, y, z) = (0.00, −0.58, 0.81). Its motion is along (x, y, z) = (0.00, 0.80, 0.60), with an e of 0.16 C/m² in size and a stiffness at zero field of 88.4 GPa. The static permittivity along that normal is 12.9.", "In a film that its substrate holds in the plane, the transverse coefficient e₃₁,f, which is the charge on its faces for a stretch in the plane, is up to 0.21 C/m² in size, with the film's normal along (x, y, z) = (0.00, −0.98, 0.20). With that normal, e₃₁,f is +0.21 C/m² for a stretch along (x, y, z) = (1.00, 0.00, 0.00), against +0.13 for one across that. Of the +0.21, +0.13 comes from the electrons with the atoms held, and +0.08 from the atoms' shifts, to which the vibration at 349 cm⁻¹ (77% O and 18% Fe, by kinetic energy) gives +0.48. The harvesting figure e₃₁,f²/ε is up to 0.32 GPa, with the normal along (x, y, z) = (0.00, −0.98, 0.21), where the film's relative permittivity is 15.0.", "In size, the largest longitudinal d is 1.1 pC/N, along c. The largest voltage coefficient g of a plate with electrodes on its faces, which is d over the free crystal's permittivity, both along its normal, is 10.8 mV m/N, along c. The largest shear coefficient of any cut is 1.8 pC/N in size, with the field along (x, y, z) = (0.00, −0.61, 0.79), and the shear in a plane that contains the field. The hydrostatic coefficient, which is the polarisation that an equal pressure on all sides gives, is 0.3 pC/N in size. For a field along the polar axis, in whichever sense gives the larger result, the least of the three principal strain coefficients is −0.4 pC/N. That is no further from zero than its error of 0.8 pC/N, so its sign isn't settled.", "For comparison, the crystal was relaxed again and calculated wholly in PBEsol, with a U of 3.5 eV on Fe and 6.2 eV on Ni. Its volume there is 0.4% smaller. Its gap on the k-mesh is then 1.10 eV. That gives a largest longitudinal e of 0.23 C/m² and d of 1.3 pC/N. That relaxation, and any run in PBEsol with phonons or Berry phases, count in this record's times, but not in its values."]}, "run_times": {"this_property": ["r²SCAN+U finite-difference Γ-point phonons with their ground state (14 atoms, 5×5×5 k-mesh, spin-polarised): 3.5 min on 16 vCPUs (AMD EPYC).", "r²SCAN+U single point with Berry-phase polarisation, 22 runs (14 atoms, 5×5×5 k-mesh, spin-polarised): 17 to 43 s each on 4 vCPUs (AMD EPYC), summing to 13 min.", "r²SCAN+U single point with Berry-phase polarisation, 6 runs (14 atoms, 5×5×5 k-mesh, spin-polarised): 12 to 21 s each on 16 vCPUs (AMD EPYC), summing to 1.8 min.", "HSE06 single point (14 atoms, 3×3×3 k-mesh, spin-polarised): 22 s on 16 vCPUs (AMD EPYC).", "HSE06 DFPT permittivity and Born charges with their ground state (14 atoms, 3×3×3 k-mesh, further k-points of its own for the field's response, spin-polarised): 4.3 min on 16 vCPUs (AMD EPYC).", "PBEsol+U single point, 2 runs (14 atoms, spin-polarised): 11 s (4×4×4 k-mesh) and 28 s (7×7×7 k-mesh) on 4 vCPUs (AMD EPYC).", "PBEsol+U relaxation (14 atoms, 4×4×4 k-mesh, spin-polarised, 5 steps): 21 s on 4 vCPUs (AMD EPYC).", "PBEsol+U single point with band energies (14 atoms, 7×7×7 k-mesh, bands at 61 k-points, spin-polarised): 16 s on 16 vCPUs (AMD EPYC).", "PBEsol+U single point with band energies, 2 runs (14 atoms, 7×7×7 k-mesh, spin-polarised): 38 s (bands at 19 k-points) and 38 s (bands at 15 k-points) on 4 vCPUs (AMD EPYC).", "PBEsol+U DFPT Γ-point phonons, permittivity and Born charges with their ground state (14 atoms, 5×5×5 k-mesh, further k-points of its own for the field's response, spin-polarised): 86 s on 16 vCPUs (AMD EPYC).", "PBEsol+U single point with Berry-phase polarisation, 5 runs (14 atoms, 6×6×6 k-mesh, spin-polarised): 19 to 39 s each on 4 vCPUs (AMD EPYC), summing to 2.6 min.", "Together these used 4.3 vCPU-hours."]}}